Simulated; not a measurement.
{"formula": "K2Sc2PaSe6", "space_group": "C2/m", "property": "relaxed structure and formation energy", "method": {"name": "r²SCAN+rVV10", "program": "dft", "known_error": "On compounds of Pa to Cm in our tests, with or without rVV10, it missed over 50 measured formation enthalpies by 0.07 to 0.08 eV per atom and 147 volumes by 2.2% on average. Its competing phases and elements may have used any of our builds. Put on one zero, their energies agreed within 0.13 meV per atom in nine of ten, but about one magnetic run in fifty ended in another state."}, "notes": ["A learned potential took the relaxation's first steps, and DFT finished it. No distortion of lower symmetry was looked for, except any that an order of spins or orbitals brings, so the crystal may be unstable against one.", "The values with spin–orbit coupling rest on a further run, with no atom moved and the spins started along c. All the others leave it out. With Pa to Cm we haven't tested the coupling's effect on the formation energy against measurement, and it can differ much between functionals and between programs.", "The hull is built from a list of measured and predicted phases of these elements, in the same method. Most of those were relaxed by a learned potential and then loosely by DFT, which in a few left the potential's cell as it was.", "In our tests the cohesive energies of 22 transition metals missed by 0.4 eV per atom on average, and a compound carries its elements' errors in proportion.", "In our tests the cohesive energies of Th to Cm missed by up to 1 eV per atom.", "A label such as Se1 counts that element's sites, in the structure's order.", "The formation energy is relative to bcc K, hcp Sc (ferromagnetic in r²SCAN+rVV10, unlike the real metal; the moments lower that metal by about 40 meV per Sc atom), tetragonal Pa and trigonal Se.", "Our list of phases has no other structure of this formula, so none was compared.", "Few compounds of Pa have been made, so a missing competing phase is likelier than usual.", "A partly filled 5f shell has several states in r²SCAN, and a calculation can end in one that is up to 0.1 eV per atom above the lowest, with another gap and another ranking of the magnetic orders.", "The moments on protactinium are the spins alone, without the orbital moment, which opposes the spin and is usually as large or larger. The real moments on protactinium, and their order, may be quite different, or they may vanish.", "Protactinium has no stable isotope, so this crystal is radioactive.", "With spin–orbit coupling a gap in r²SCAN+rVV10 is usually too narrow, so it needn't be nearer the real one than the gap without.", "r²SCAN+rVV10 can choose the wrong magnetic order, or give one to a crystal that really has none."], "caution": "Some of these results are doubtful; see the notes after them.", "structure": {"cell": {"a": 6.918, "b": 12.065, "c": 8.018, "beta": 106.49}, "sites": [["K", "4g", 0, 0.164, 0], ["Sc", "4h", 0, 0.3331, 0.5], ["Pa", "2c", 0, 0, 0.5], ["Se", "4i", 0.2825, 0, 0.3007], ["Se", "8j", 0.2378, 0.1728, 0.6986]], "relaxed_in": "r²SCAN+rVV10", "before_relaxation": {"source": "a calculated one from the Alexandria database", "space_group": "C2/m", "cell": {"a": 6.935, "b": 12.073, "c": 8.2, "beta": 106.37}, "sites": [["K", "4g", 0, 0.1652, 0], ["Sc", "4h", 0, 0.3329, 0.5], ["Pa", "2c", 0, 0, 0.5], ["Se", "4i", 0.2784, 0, 0.3041], ["Se", "8j", 0.2359, 0.1708, 0.6961]]}}, "values": {"formation_energy_eV_per_atom": -1.815, "energy_above_hull_meV_per_atom": 7, "cohesive_energy_eV_per_atom": 4.85, "band_gap_eV": 0.43, "gap_is_direct": false, "least_direct_gap_eV": 0.47, "density_g_per_cm3": 4.52, "volume_Å3_per_atom": 29.17, "magnetic_order": "ferromagnetic", "kind_of_order_is_decided_in_this_method": false, "net_moment_μB_per_formula_unit": 1.0, "formation_energy_with_spin_orbit_eV_per_atom": -1.814, "band_gap_with_spin_orbit_eV": 0.29, "dimensions_of_bonding": 3, "is_polar": false, "nearest_neighbours_Å": {"Sc–Se": 2.73, "Pa–Se": 2.85, "K–Se": 3.24}, "neighbours": {"K": "6 Se (2 at 3.24, 2 at 3.29 and 2 at 3.30 Å) [KSe₆ octahedron, angles 74 to 106°]", "Sc": "6 Se (2 at 2.73 and 4 at 2.74 Å) [ScSe₆ octahedron, angles 85 to 92°]", "Pa": "6 Se at 2.85 Å [PaSe₆ octahedron, angles 86 to 94°]", "Se1": "2 Sc at 2.74 Å, 1 Pa at 2.85 Å and 2 K at 3.30 Å", "Se2": "2 Sc at 2.73 and 2.74 Å, 1 Pa at 2.85 Å and 2 K at 3.24 and 3.29 Å"}, "shortest_distances_of_other_pairs_Å": {"K–K": 3.96, "Sc–Sc": 4.0}, "lowest_mixture_of_other_formulas": [{"formula": "KScSe2", "space_group": "R-3m", "share_of_atoms": 0.727, "formation_energy_eV_per_atom": -1.891, "structure_is_by_analogy": true}, {"formula": "PaSe2", "space_group": "Pnma", "share_of_atoms": 0.273, "formation_energy_eV_per_atom": -1.637, "structure_is_by_analogy": true}], "energy_above_that_mixture_meV_per_atom": 7}, "notes_on_the_results": {"notes": ["Through its 6 Se, Sc shares edges with 3 Sc and 3 Pa. Through its 6 Se, Pa shares edges with 6 Sc. That count leaves out K.", "The relaxed crystal is itself among the listed phases, one from Alexandria.", "The magnetic order is undecided, since the lowest states are too close to rank with confidence.", "The band gap is indirect, from Γ to the zone-boundary point k = (0.5, 0.5, −0.5). Both edges of the gap belong to the majority spin. The least direct gap within one spin lies at the zone-boundary point k = (0.5, 0.5, −0.5). r²SCAN puts the filled 5f levels of protactinium too high and the empty ones too low, so the real gap may be much wider than r²SCAN's. Here k is in the reciprocal axes of the conventional cell.", "Spin–orbit coupling changes the gap by at most a third, and on average narrows the direct gaps by under a third of the least one, so the bands are taken not to be inverted by it."]}, "run_times": {"relaxation_and_ground_state": ["The learned potential PET-MAD, first guess at the structure, which DFT may not use (11 atoms): 11 s on 4 vCPUs (AMD EPYC).", "r²SCAN+rVV10 single point, 2 runs (11 atoms): 26 s (80 k-points, light settings) and 54 s (30 k-points, spin-polarised) on 4 vCPUs (Intel Xeon).", "r²SCAN+rVV10 single point, 15 runs (spin-polarised): from 7 s (11 atoms, 80 k-points, light settings) to 66 s (44 atoms, 24 k-points, light settings) on 16 vCPUs, summing to 6.5 min.", "r²SCAN+rVV10 relaxation (11 atoms, 80 k-points, spin-polarised, 5 steps): 31 s on 16 vCPUs (Intel Xeon).", "r²SCAN+rVV10 single point with band energies, 3 runs (11 atoms, spin-polarised): from 21 s (36 k-points, bands at 13 k-points) to 52 s (160 k-points, bands at 129 k-points) on 16 vCPUs (Intel Xeon), summing to 99 s.", "r²SCAN+rVV10+SOC single point with band energies, 2 runs (11 atoms, 36 k-points): 24 s (with a search for the band edges over many further k-points) and 45 s (bands at 13 k-points) on 16 vCPUs.", "Together these used 2.7 vCPU-hours."]}}